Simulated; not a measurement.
{"formula": "Ti6Nb2Al", "space_group": "C2/m", "property": "electric field gradients and quadrupole couplings", "method": {"name": "r²SCAN", "program": "dft", "known_error": "In our tests on 74 crystals, 83 quadrupole couplings of various elements lay typically 10% from the measured ones, and within 25% four times in five, though small ones can be far off."}, "notes": ["The gradients are for atoms at rest. Vzz is the tensor's principal value of largest size. A coupling is the size of eQVzz/h, for the isotope's tabulated quadrupole moment Q (Stone, IAEA, INDC(NDS)-0833, 2021). A site's number counts its element's sites in the structure's order."], "caution": "Some of these results are doubtful; see the notes after them.", "structure": {"cell": {"a": 12.451, "b": 3.855, "c": 6.814, "beta": 108.96}, "sites": [["Ti", "4i", 0.1071, 0, 0.6707], ["Ti", "4i", 0.2233, 0, 0.3248], ["Ti", "4i", 0.3352, 0, 0.0007], ["Nb", "4i", 0.4414, 0, 0.672], ["Al", "2a", 0, 0, 0]], "relaxed_in": "r²SCAN", "starting_structure": "a calculated one from the Alexandria database"}, "values": {"sites": {"Ti1": {"Vzz_1e21_V_per_m2": -0.97, "asymmetry": 0.53, "isotope": "49Ti", "quadrupole_coupling_size_MHz": 5.8, "highest_NQR_line_MHz": 1.21}, "Ti2": {"Vzz_1e21_V_per_m2": -1.49, "asymmetry": 0.09, "isotope": "49Ti", "quadrupole_coupling_size_MHz": 8.87, "highest_NQR_line_MHz": 1.9}, "Ti3": {"Vzz_1e21_V_per_m2": 1.82, "asymmetry": 0.17, "isotope": "49Ti", "quadrupole_coupling_size_MHz": 10.8, "highest_NQR_line_MHz": 2.32}, "Nb": {"Vzz_1e21_V_per_m2": 2.67, "asymmetry": 0.99, "isotope": "93Nb", "quadrupole_coupling_size_MHz": 20.6, "highest_NQR_line_MHz": 3.15}, "Al": {"Vzz_1e21_V_per_m2": 0.47, "asymmetry": 0.74, "Vzz_axis": "at 44° to its shortest bond (to Ti)", "isotope": "27Al", "quadrupole_coupling_size_MHz": 1.68, "highest_NQR_line_MHz": 0.463}}}, "ground_state": {"method": "r²SCAN", "program": "dft", "energy_above_hull_meV_per_atom": 75, "magnetic_order": "none"}, "notes_on_the_results": {"notes": ["By Löwdin's projections, Al's p orbital along the axis of Vzz holds 0.93 electrons, and the two across it 0.90 each on average. These counts move charge from anions to cations, so they compare only between sites with like neighbours, and to about 0.03 electron. In our tests an imbalance of under 0.2 electron followed the gradient poorly.", "At Ti1, Ti2, Ti3 and Nb, a coarser mesh of k-points may change the gradient by up to a quarter, or by 0.04 × 10²¹ V/m² where it is small.", "Where the asymmetry is near 1, Vzz's sign and axis say little."]}, "run_times": {"this_property": ["r²SCAN single point with electric field gradients, 2 runs (9 atoms): 20 s (1,470 k-points) and 26 s (2,916 k-points) on 16 vCPUs (AMD EPYC).", "r²SCAN single point (9 atoms, 648 k-points): 15 s on 16 vCPUs (AMD EPYC).", "Together these used 16 vCPU-minutes."]}}